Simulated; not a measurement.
{"formula": "Cs2AgCaBr5", "space_group": "Cmc2_1", "property": "orbital make-up of the electronic states", "method": {"name": "r²SCAN+rVV10, with Löwdin's projections of the states", "program": "our DFT code", "known_error": "In our tests on 61 crystals, our DFT code and VASP agreed within 0.05 eV on a centre and 1 point on a share nine times in ten, but another choice of orbitals often changes a share by 10 to 60% of itself, and typically moves a centre by 0.1 eV, or by 0.3 for an early metal's d and 0.7 for a metal's p."}, "notes": ["Our DFT code projects the states on free atoms' orbitals, made orthogonal by Löwdin's method, and our own script averages over energy, so counts and shares are approximate.", "A shell's centre is the mean energy of the middle 80% of its filled states, over all its element's atoms, and its marks are the means around their 10% and 90% points. Its count includes its share of the bonds, so a formally empty shell has one too.", "Energies are from the valence-band top, and states are counted down to −12 eV, or −17 for Cs 5p and Br 4p. A shell may have gaps between its marks, so its centre is a mean and needn't be a level. Weight in a distant band can pull a mark far out, and the centre too.", "The shares of the highest filled and the lowest empty state are means over any states that are degenerate with them. Those within 0.3 eV can differ, since a flatter band nearby can outweigh that state.", "The empty d shell of Ca is projected on for the shares, and not for the counts.", "The empty d shell of Cs isn't projected on, so the other atoms' shares take in part of that weight.", "The d shell of Ca is wide enough to take in part of the neighbours' states, so its weight in the filled states can be too high.", "These states are calculated without spin–orbit coupling, which would split Br 4p and Cs 5p.", "The remaining notes are on the crystal's structure and ground state.", "r²SCAN+rVV10 puts Cu's and Ag's filled d levels too high, so such a compound's gap is typically 1 to 2 eV too narrow, and can close."], "caution": "Some of these results are doubtful; see the notes after them.", "values": {"filled_shells": {"Cs 5p": {"electrons_per_atom": 6.0, "centre_eV": -7.12, "lower_mark_eV": -7.3, "upper_mark_eV": -6.8}, "Ag 4d": {"electrons_per_atom": 9.9, "centre_eV": -2.06, "lower_mark_eV": -3.3, "upper_mark_eV": -0.6}, "Br 4p": {"electrons_per_atom": 5.7, "centre_eV": -1.9, "lower_mark_eV": -3.1, "upper_mark_eV": -0.8}}, "shares_within_0.3_eV_of_the_valence_band_top_percent": {"Br 4p": 60, "Ag 4d": 38, "the rest": 2}, "shares_within_0.3_eV_of_the_conduction_band_bottom_percent": {"Br 4p": 10, "Ca 3d": 1, "the rest": 88}, "shares_of_the_highest_filled_state_percent": {"Br 4p": 61, "Ag 4d": 37, "the rest": 1}, "shares_of_the_lowest_empty_state_percent": {"Br 4p": 8, "Ca 3d": 1, "the rest": 91}}, "structure": {"cell": {"a": 4.457, "b": 20.186, "c": 14.309}, "sites": [["Cs", "4a", 0, 0.113, 0], ["Cs", "4a", 0, 0.1319, 0.3741], ["Ag", "4a", 0, 0.4502, 0.2391], ["Ca", "4a", 0, 0.2017, 0.6727], ["Br", "4a", 0, 0.0587, 0.6358], ["Br", "4a", 0, 0.2904, 0.0406], ["Br", "4a", 0, 0.3108, 0.309], ["Br", "4a", 0, 0.3416, 0.6846], ["Br", "4a", 0, 0.5022, 0.4047]], "relaxed_in": "r²SCAN+rVV10", "starting_structure": "a calculated one from the Alexandria database"}, "ground_state": {"method": "r²SCAN+rVV10", "program": "our DFT code", "energy_above_hull_meV_per_atom": 26, "magnetic_order": "none"}, "notes_on_the_results": {"notes": ["The highest energy at which Cs 5p holds most of the states is −6.82 eV, and the next band begins 3.10 eV above that.", "The rest of the states lies in shells that aren't named, such as most elements' outer s, or in no orbital, as between the atoms. At the conduction-band bottom it is so large that the named shells are a poor description. Most metals' empty p shells aren't projected on, so their neighbours' counts and shares take in part of that weight."]}, "run_times": {"this_property": ["Our DFT code, r²SCAN+rVV10 single point with density of states, 2 runs (18 atoms, 108 k-points, 676-point k-mesh for the density of states): 5.1 to 5.9 min each on 16 vCPUs (Intel Xeon).", "Of these, the runs added for the analysis of the shells (methods run: r²SCAN+rVV10) used 82 vCPU-minutes.", "Of these, the runs added for the analysis of the band edges (methods run: r²SCAN+rVV10) used 94 vCPU-minutes.", "A calculation may also rest on runs that weren't added for it."]}}